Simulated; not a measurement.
{"formula": "Pu(SO4)(TeO3)", "space_group": "P2_1/c", "property": "dielectric response", "method": {"name": "r²SCAN+rVV10 finite displacements for the vibrations and the Born charges, by forces and Berry phases, and HSE06 perturbation theory for the electronic permittivity, at 0 K, in its magnetic order", "program": "dft", "known_error": "In our tests of this method on magnetic insulators in which HSE06 gave a value, most of them with a U, the electronic permittivity was typically 5% from the measured one (12 crystals, whose mean errors reached 10%), and the static one typically 7% (15, many measured at room temperature, whose mean errors reached 21%), but no tested crystal was made of layers or chains."}, "notes": ["Perturbation theory here doesn't take r²SCAN with spin, so the electronic permittivity is HSE06's, on the same structure.", "The indices and the reflectance, at normal incidence, hold well below the gap and above the vibrations, and the polarisability is by Clausius and Mossotti's relation. A single permittivity is a mean over directions, and the single index and the reflectance follow from the mean electronic permittivity. The principal indices are listed lowest first, and the birefringence is their spread.", "Tensors have x along a and y in the plane of a and b, and a Born tensor is that of the atom at its site's listed position, with a row for each direction of the field. An element's sites are numbered in the structure's order.", "The listed frequencies are harmonic, at Γ and transverse, with each degenerate set given once. Stability away from Γ wasn't calculated.", "The values leave out spin–orbit coupling.", "The remaining notes are on the crystal's structure and ground state.", "A partly filled 5f shell has several states in r²SCAN, and a calculation can end in one that is up to 0.1 eV per atom above the lowest, with another gap and another ranking of the magnetic orders.", "r²SCAN puts the filled 5f levels of plutonium too high and the empty ones too low, so the real gap may be much wider than r²SCAN's, as it was by 1.5 to 2 eV in our tests of three dioxides.", "r²SCAN+rVV10 can choose the wrong magnetic order, or give one to a crystal that really has none."], "caution": "Some of these results are doubtful; see the notes after them.", "structure": {"cell": {"a": 7.384, "b": 13.495, "c": 5.531, "beta": 109.37}, "sites": [["Pu", "4e", 0.0821, 0.1323, 0.4119], ["Te", "4e", 0.2459, 0.6269, 0.7749], ["S", "4e", 0.3785, 0.137, 0.0992], ["O", "4e", 0.0748, 0.7221, 0.8323], ["O", "4e", 0.0835, 0.5844, 0.4568], ["O", "4e", 0.1375, 0.5419, 0.9634], ["O", "4e", 0.249, 0.2182, 0.1348], ["O", "4e", 0.3059, 0.0965, 0.8385], ["O", "4e", 0.3624, 0.0621, 0.2904], ["O", "4e", 0.4255, 0.6731, 0.3374]], "relaxed_in": "r²SCAN+rVV10", "starting_structure": "a measured one from the Crystallography Open Database"}, "values": {"static_permittivity": 12.4, "electronic_permittivity": 3.92, "ionic_permittivity": 8.52, "refractive_index": 1.98, "principal_refractive_indices": [1.881, 1.963, 2.093], "birefringence": 0.213, "reflectance_below_the_gap": 0.108, "electronic_polarisability_Å3_per_formula_unit": 15.3, "static_permittivity_tensor": [[9.61, 0, -1.36], [0, 11.8, 0], [-1.36, 0, 15.9]], "electronic_permittivity_tensor": [[3.58, 0, -0.2], [0, 3.85, 0], [-0.2, 0, 4.33]], "born_charges_e": [{"site": "Pu", "mean": 5.51, "tensor": [[4.34, 0.11, -0.4], [0.23, 5.48, -0.29], [-0.5, 0.28, 6.71]]}, {"site": "Te", "mean": 4.18, "tensor": [[3.56, 0.11, -0.22], [-0.32, 4.1, -0.25], [-0.12, 0.49, 4.87]]}, {"site": "S", "mean": 4.24, "tensor": [[4.81, 0.17, -0.38], [0.11, 3.43, -0.21], [0.21, 0.54, 4.47]]}, {"site": "O1", "mean": -2.04, "tensor": [[-1.86, 0.19, 0.34], [0.93, -2.47, 0.46], [0.81, 0.27, -1.79]]}, {"site": "O2", "mean": -2.22, "tensor": [[-0.96, 0.03, -0.18], [0, -1.03, 0.15], [-1.44, 0.08, -4.67]]}, {"site": "O3", "mean": -2.2, "tensor": [[-2.01, -0.06, 0.52], [-0.33, -2.99, 0.08], [1.37, 0.11, -1.59]]}, {"site": "O4", "mean": -1.87, "tensor": [[-2.05, 0.66, 0.42], [0.84, -2.2, 0.3], [0.25, 0.24, -1.36]]}, {"site": "O5", "mean": -1.82, "tensor": [[-1.18, 0.03, -0.17], [-0.05, -0.97, -0.25], [-0.45, -0.39, -3.32]]}, {"site": "O6", "mean": -1.96, "tensor": [[-1.97, -0.39, 0.4], [-0.48, -2.14, 0.63], [0.34, 0.45, -1.78]]}, {"site": "O7", "mean": -1.82, "tensor": [[-2.69, 0.7, -0.33], [0.48, -1.22, 0.06], [-0.46, 0.23, -1.54]]}], "infrared_active_frequencies_cm-1": [49, 64, 101, 112, 114, 122, 122, 129, 140, 146, 151, 154, 155, 162, 169, 170, 182, 188, 189, 211, 212, 228, 237, 259, 266, 307, 339, 343, 365, 381, 395, 418, 433, 458, 469, 493, 496, 576, 582, 594, 595, 624, 632, 641, 659, 682, 702, 779, 783, 979, 982, 996, 1021, 1099, 1109, 1181, 1205], "permittivity_that_each_adds": [0.12, 0.05, 0.14, 0.98, 0.25, 0.0, 0.13, 0.0, 1.08, 0.79, 0.19, 0.07, 0.2, 0.07, 0.0, 0.88, 0.73, 0.02, 0.03, 0.01, 0.03, 0.02, 0.02, 0.02, 0.02, 0.13, 0.24, 0.11, 0.18, 0.19, 0.22, 0.0, 0.0, 0.04, 0.01, 0.33, 0.04, 0.01, 0.06, 0.01, 0.04, 0.2, 0.03, 0.02, 0.01, 0.21, 0.0, 0.0, 0.18, 0.03, 0.02, 0.06, 0.01, 0.14, 0.0, 0.01, 0.1], "other_optical_frequencies_cm-1": [47, 59, 72, 85, 96, 105, 112, 114, 126, 134, 137, 141, 146, 153, 154, 169, 169, 172, 179, 181, 192, 195, 213, 222, 223, 233, 260, 276, 312, 334, 342, 385, 414, 419, 427, 440, 459, 470, 473, 484, 577, 582, 596, 597, 640, 646, 657, 668, 670, 702, 793, 796, 985, 986, 1018, 1021, 1098, 1112, 1183, 1196], "highest_polar_longitudinal_frequency_cm-1": 1264}, "ground_state": {"method": "r²SCAN+rVV10", "program": "dft", "energy_above_hull_meV_per_atom": 0, "magnetic_order": "ferromagnetic", "kind_of_order_is_decided_in_this_method": false}, "notes_on_the_results": {"notes": ["Light that passes straight through the layers has indices of 1.963 and 2.091, which differ by 0.128.", "For a field straight across the layers the static permittivity is 9.46. Of the 8.52 that the ions add to the mean permittivity, 1.08 comes from the vibration at 140 cm⁻¹ (kinetic energy 54% O, 19% Te and 17% S), 0.98 from that at 112 cm⁻¹ (71% O and 18% Pu) and 0.88 from that at 170 cm⁻¹ (46% O, 33% Pu and 13% Te). The lowest vibration that adds 0.1 or more is at 49 cm⁻¹ (42% Pu, 35% Te and 18% O), and adds 0.12. The polar vibrations' mean frequency, weighted by what each adds and taken over inverse squares, is 153 cm⁻¹.", "The lowest optical vibration's kinetic energy is 53% Pu, 27% Te and 16% O, and the highest one's 56% O and 44% S.", "Where the gap without exact exchange is narrow or closed, as it is here, HSE06's electronic permittivity can be far off.", "The structure's symmetry forbids piezoelectricity.", "For comparison, the crystal was relaxed again and calculated wholly in PBEsol, with a U of 4 eV on Pu, without dispersion forces. Its volume there is 2.2% larger. Its gap on the k-mesh is then 1.76 eV. That gives a mean electronic permittivity of 4.50 and a static one of 14.0, with the lowest vibration at 40 cm⁻¹. That relaxation, and any run in PBEsol with phonons or Berry phases, count in this record's times, but not in its values.", "The remaining notes are on the crystal's structure and ground state.", "The ground state's moments on plutonium are the spins alone, without the orbital moments that spin–orbit coupling brings. The real moments on plutonium, and their order, may be quite different, or they may vanish.", "The magnetic order is undecided, since the lowest states are too close to rank with confidence.", "The gap depends on the order: in r²SCAN+rVV10 and on the same k-points, another state, with opposed spins and no net moment, has a gap that is 0.08 eV wider."]}, "run_times": {"this_property": ["r²SCAN+rVV10 finite-difference Γ-point phonons with their ground state (40 atoms, 48 k-points, spin-polarised): 2.7 h on 16 vCPUs (Intel Xeon).", "r²SCAN+rVV10 single point with Berry-phase polarisation, 61 runs (40 atoms, 105 k-points, spin-polarised): 11 to 43 min each on 16 vCPUs, summing to 27 h.", "HSE06 single point (40 atoms, 18 k-points, spin-polarised): 56 min on 16 vCPUs (Intel Xeon).", "HSE06 DFPT permittivity and Born charges with their ground state (40 atoms, 18 k-points, spin-polarised): 2.4 h on 32 vCPUs (Intel Xeon).", "PBEsol+U single point, 2 runs (40 atoms, 24 k-points, spin-polarised): 41 to 69 s each on 16 vCPUs (Intel Xeon).", "PBEsol+U search for the lowest filling of the orbitals (40 atoms, 6 k-points, spin-polarised, light settings): 5.8 min on 4 vCPUs (Intel Xeon).", "PBEsol+U relaxation, 2 runs (40 atoms, spin-polarised): 4.4 min (90 k-points, 2 steps) and 9.4 min (24 k-points, 16 steps) on 16 vCPUs (Intel Xeon).", "PBEsol+U single point with band energies, 2 runs (40 atoms, 90 k-points, spin-polarised): 1.9 min (bands at 30 k-points) and 3.8 min (bands at 44 k-points) on 16 vCPUs (Intel Xeon).", "PBEsol+U DFPT Γ-point phonons, permittivity and Born charges with their ground state (40 atoms, 30 k-points, 48-point k-mesh for the field's response in a reduced basis, spin-polarised): 4.8 h on 16 vCPUs (Intel Xeon).", "Together these used 644 vCPU-hours."]}}